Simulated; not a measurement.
{"formula": "Ca2SbS", "space_group": "R-3m", "property": "Mössbauer parameters", "of": {"nucleus": "121Sb"}, "method": {"name": "r²SCAN+rVV10", "program": "dft", "known_error": "In our tests its isomer shifts missed 16 measured ones by 0.5 mm/s on average, and its quadrupole couplings missed 83 measured ones of various elements, three of them Sb's, by 10% in the median."}, "notes": ["The parameters are for atoms at rest. Velocities are for the γ ray of 37.13 keV. The coupling is eQVzz, for the ground level's tabulated quadrupole moment Q of −543 mb (Stone, IAEA, INDC(NDS)-0833, 2021).", "The isomer shift is against InSb, from the density at the nucleus by a straight line that is fitted to the measured shifts of 16 sites. In our tests that line put InSb itself at +0.47 mm/s, and not at zero. How well it ranks similar crystals hasn't been tested.", "Spin–orbit coupling is left out, which can move the gradients at and beside Sb. In our tests it moved some heavy elements' by next to nothing, and Bi's in Bi₂Se₃ by over half."], "structure": {"cell": {"a": 4.027, "c": 22.821}, "sites": [["Ca", "6c", 0, 0, 0.2378], ["Sb", "3a", 0, 0, 0], ["S", "3b", 0, 0, 0.5]], "relaxed_in": "r²SCAN+rVV10", "starting_structure": "a calculated one from the Alexandria database"}, "values": {"sites": {"Sb": {"isomer_shift_mm_per_s": -0.13, "quadrupole_coupling_mm_per_s": 13.02, "Vzz_1e21_V_per_m2": -29.7, "asymmetry": 0, "Vzz_axis": "along c"}}}, "ground_state": {"method": "r²SCAN+rVV10", "program": "dft", "energy_above_hull_meV_per_atom": 108, "magnetic_order": "none"}, "notes_on_the_results": {"notes": ["By Löwdin's projections, Sb's valence shell holds 1.65 s and 3.89 p electrons, of which the p orbital along the axis of Vzz holds 1.50 electrons, and the two across it 1.19 each on average. These counts move charge from anions to cations, so they compare only between sites with like neighbours, and to about 0.03 electron. In our tests such counts followed large changes of a gradient, but not always those of about 10%. In a few test crystals an s electron was worth about −19 mm/s of shift, and a p electron +1."]}, "run_times": {"this_property": ["r²SCAN+rVV10 single point with electric field gradients, 2 runs (4 atoms): 15 s (10,800 k-points) and 19 s (4,000 k-points) on 16 vCPUs (AMD EPYC).", "r²SCAN+rVV10 single point (4 atoms, 2,646 k-points): 8 s on 16 vCPUs (AMD EPYC).", "Together these used 11 vCPU-minutes."]}}